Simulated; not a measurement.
{"formula": "Sc2Zn3In3", "space_group": "Pmmm", "property": "relaxed structure and formation energy", "method": {"name": "r²SCAN", "program": "dft", "known_error": "On alloys and other crystals with few anions or none in our tests, it missed measured formation enthalpies by 0.05 eV per atom and volumes by 1.5% on average. Its competing phases and elements may have used any of our builds. Put on one zero, their energies agreed within 0.13 meV per atom in nine of ten, but about one magnetic run in fifty ended in another state."}, "notes": ["A learned potential took the relaxation's first steps, and DFT finished it. No distortion of lower symmetry was looked for, except any that an order of spins or orbitals brings, so the crystal may be unstable against one.", "The hull is built from a list of measured and predicted phases of these elements, in the same method. Most of those were relaxed by a learned potential and then loosely by DFT, which in a few left the potential's cell as it was.", "In our tests the cohesive energies of 22 transition metals missed by 0.4 eV per atom on average, and a compound carries its elements' errors in proportion.", "The states at the Fermi level are averaged over about 0.1 eV.", "A label such as Zn1 counts that element's sites, in the structure's order.", "The formation energy is relative to hcp Sc (ferromagnetic in r²SCAN, unlike the real metal; the moments lower that metal by about 40 meV per Sc atom), hcp Zn and tetragonal In.", "Our list of phases has no other structure of this formula, so none was compared."], "values": {"formation_energy_eV_per_atom": -0.36, "energy_above_hull_meV_per_atom": 26, "cohesive_energy_eV_per_atom": 2.82, "band_gap_eV": 0.0, "states_at_fermi_level_per_eV_per_atom": 0.42, "unenhanced_sommerfeld_coefficient_mJ_per_K2_per_mol_of_atoms": 1.0, "density_g_per_cm3": 6.78, "volume_Å3_per_atom": 19.3, "magnetic_order": "none", "dimensions_of_bonding": 3, "is_polar": false, "nearest_neighbours_Å": {"Zn–In": 2.92, "Zn–Zn": 2.93, "Sc–Zn": 2.97, "In–In": 3.02}, "neighbours": {"Sc": "6 Zn (2 at 2.97 and 4 at 3.02 Å) and 6 In (2 at 2.98, 2 at 3.04 and 2 at 3.05 Å) [cuboctahedron]", "Zn1": "4 Zn at 2.93 Å, 4 Sc at 2.97 Å and 4 In at 3.02 Å [cuboctahedron]", "Zn2": "6 In (2 at 2.92, 2 at 3.08 and 2 at 3.09 Å), 2 Zn at 2.93 Å and 4 Sc at 3.02 Å [cuboctahedron]", "In1": "4 In at 3.02 Å, 4 Sc at 3.04 Å and 4 Zn at 3.09 Å [cuboctahedron]", "In2": "8 Zn (4 at 2.92 and 4 at 3.02 Å) and 4 Sc at 2.98 Å [cuboctahedron]", "In3": "4 In at 3.02 Å, 4 Sc at 3.05 Å and 4 Zn at 3.08 Å [cuboctahedron]"}, "lowest_mixture_of_other_formulas": [{"formula": "ScZnIn", "space_group": "P6_3mc", "share_of_atoms": 0.36, "formation_energy_eV_per_atom": -0.479, "structure_is_from": "OQMD"}, {"formula": "ScIn3", "space_group": "Pm-3m", "share_of_atoms": 0.34, "formation_energy_eV_per_atom": -0.396, "structure_is_from": "the Materials Project"}, {"formula": "Sc3Zn17", "space_group": "Im-3", "share_of_atoms": 0.3, "formation_energy_eV_per_atom": -0.263, "structure_is_from": "the Materials Project"}], "energy_above_that_mixture_meV_per_atom": 26}, "structure": {"cell": {"a": 4.255, "b": 4.28, "c": 8.476}, "sites": [["Sc", "2q", 0, 0, 0.244], ["Zn", "1b", 0.5, 0, 0], ["Zn", "2t", 0.5, 0.5, 0.2366], ["In", "1d", 0.5, 0, 0.5], ["In", "1e", 0, 0.5, 0], ["In", "1g", 0, 0.5, 0.5]], "relaxed_in": "r²SCAN", "before_relaxation": {"source": "a calculated one from the Alexandria database", "space_group": "Pmmm", "cell": {"a": 4.301, "b": 4.308, "c": 8.531}, "sites": [["Sc", "2q", 0, 0, 0.2443], ["Zn", "1b", 0.5, 0, 0], ["Zn", "2t", 0.5, 0.5, 0.2376], ["In", "1d", 0.5, 0, 0.5], ["In", "1e", 0, 0.5, 0], ["In", "1g", 0, 0.5, 0.5]]}}, "notes_on_the_results": {"notes": ["No lower state came from starting with parallel or opposed spins."]}, "run_times": {"relaxation_and_ground_state": ["The learned potential PET-MAD, first guess at the structure, which DFT may not use (8 atoms): 12 s on 4 vCPUs (AMD EPYC).", "r²SCAN single point, 9 runs (8 atoms): from 6 s (224 k-points, light settings) to 17 s (192 k-points, spin-polarised, light settings) on 4 vCPUs (AMD EPYC), summing to 1.8 min.", "r²SCAN single point, 4 runs (16 atoms, spin-polarised, light settings): from 6 s (128 k-points) to 12 s (96 k-points) on 16 vCPUs (AMD EPYC), summing to 36 s.", "r²SCAN relaxation, 2 runs (8 atoms, 4 steps): 7 s (216 k-points) and 12 s (512 k-points) on 16 vCPUs (AMD EPYC).", "r²SCAN single point with band energies (8 atoms, 294 k-points, bands at 263 k-points): 8 s on 16 vCPUs (AMD EPYC).", "Together these used 25 vCPU-minutes."]}}